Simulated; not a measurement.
{"formula": "VTeSe4", "space_group": "C2/m", "property": "electric field gradients and quadrupole couplings", "method": {"name": "r²SCAN+rVV10", "program": "dft", "known_error": "In our tests on 74 crystals, none a known magnet or with a U, 83 quadrupole couplings lay typically 10% from the measured ones, but small ones can be far off, and in four salts with nearly degenerate d orbitals Fe's Mössbauer splittings were mostly 1.6 to 3 times too large."}, "notes": ["The gradients are for atoms at rest. Vzz is the tensor's principal value of largest size. A coupling is the size of eQVzz/h, for the isotope's tabulated quadrupole moment Q (Stone, IAEA, INDC(NDS)-0833, 2021). A site's number counts its element's sites in the structure's order.", "Spin–orbit coupling is left out, which can move the gradients at and beside Te. In our tests it moved some heavy elements' by next to nothing, and Bi's in Bi₂Se₃ by over half.", "The gradients are those of the magnetic state, whose order, uneven filling of the orbitals or slight distortion can give a site a gradient or an asymmetry that the structure's symmetry forbids. Where it makes a site's atoms differ, the largest is given. An NQR line leaves out the hyperfine field of that order, which would split it.", "The remaining notes are on the crystal's structure and ground state.", "Without a U, r²SCAN+rVV10 can turn an insulating sulfide or selenide with moments into a metal, as r²SCAN did GaV₄S₈ in our tests, though most such metals had no gap in HSE06 either.", "r²SCAN+rVV10 can give a metal moments that are too large, or that the real one lacks, and can choose the wrong order."], "caution": "Some of these results are doubtful; see the notes after them.", "values": {"sites": {"V": {"Vzz_1e21_V_per_m2": -6.05, "asymmetry": 0.53, "Vzz_axis": "towards a neighbouring Se", "isotope": "51V", "quadrupole_coupling_size_MHz": 7.6, "highest_NQR_line_MHz": 1.58}, "Te": {"Vzz_1e21_V_per_m2": 6.65, "asymmetry": 0.24}, "Se1": {"Vzz_1e21_V_per_m2": -24.7, "asymmetry": 0.33}, "Se2": {"Vzz_1e21_V_per_m2": 27.1, "asymmetry": 0.22}}}, "structure": {"cell": {"a": 13.504, "b": 3.667, "c": 6.671, "beta": 117.94}, "sites": [["V", "2a", 0, 0, 0], ["Te", "2d", 0, 0.5, 0.5], ["Se", "4i", 0.1305, 0, 0.8197], ["Se", "4i", 0.3788, 0, 0.7317]], "relaxed_in": "r²SCAN+rVV10", "starting_structure": "a calculated one from the Alexandria database"}, "ground_state": {"method": "r²SCAN+rVV10", "program": "dft", "energy_above_hull_meV_per_atom": 24, "magnetic_order": "ferromagnetic", "kind_of_order_is_decided_in_this_method": false}, "notes_on_the_results": {"notes": ["By Löwdin's projections, V's d orbitals hold 3.67 electrons, and dxy + dx²−y² − (dxz + dyz)/2 − dz² is −0.44, with z along the axis of Vzz. These counts move charge from anions to cations, so they compare only between sites with like neighbours, and to about 0.03 electron. A positive imbalance makes Vzz more positive, but uneven p orbitals, which aren't counted, often outweigh it.", "At Te, Se1 and Se2, a coarser mesh of k-points may change the gradient by up to a quarter, or by 0.04 × 10²¹ V/m² where it is small.", "The remaining notes are on the crystal's structure and ground state.", "The magnetic order is undecided, since the lowest states are too close to rank with confidence."]}, "run_times": {"this_property": ["r²SCAN+rVV10 single point with electric field gradients, 2 runs (6 atoms, spin-polarised): 61 s (1,296 k-points) and 84 s (2,940 k-points) on 16 vCPUs (AMD EPYC).", "r²SCAN+rVV10 single point (6 atoms, 768 k-points, spin-polarised): 35 s on 16 vCPUs (AMD EPYC).", "Together these used 48 vCPU-minutes."]}}